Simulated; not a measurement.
{"formula": "Ba4In3", "space_group": "C2/c", "property": "orbital make-up of the electronic states", "method": {"name": "r²SCAN, with Löwdin's projections of the states", "program": "our DFT code", "known_error": "In our tests on 61 crystals, our DFT code and VASP agreed within 0.05 eV on a centre and 1 point on a share nine times in ten, but another choice of orbitals often changes a share by 10 to 60% of itself, and typically moves a centre by 0.1 eV, or by 0.3 for an early metal's d and 0.7 for a metal's p."}, "notes": ["Our DFT code projects the states on free atoms' orbitals, made orthogonal by Löwdin's method, and our own script averages over energy, so counts and shares are approximate.", "A shell's centre is the mean energy of the middle 80% of its filled states, over all its element's atoms, and its marks are the means around their 10% and 90% points. Its count includes its share of the bonds, so a formally empty shell has one too.", "Energies are from the Fermi level, and states are counted down to −17 eV. A shell may have gaps between its marks, so its centre is a mean and needn't be a level. Weight in a distant band can pull a mark far out, and the centre too.", "Densities of states are of both spins, and are converged to about 5%, except beside narrow peaks and in dips. Those at the Fermi level are averaged over about 0.1 eV, so beside a steep edge they take in its tail.", "The rest of the states lies in shells that aren't named, such as most elements' outer s, or in no orbital, as between the atoms. Most metals' empty p shells aren't projected on, so their neighbours' counts and shares take in part of that weight.", "The empty d shell of Ba is projected on for the shares, and not for the counts.", "The d shell of Ba is wide enough to take in part of the neighbours' states, so its weight at the Fermi level can be too high.", "These states are calculated without spin–orbit coupling, which would split Ba 5p and In 5p."], "caution": "The crystal's structure or ground state is in some doubt; see the notes after the results.", "values": {"filled_shells": {"Ba 5p": {"electrons_per_atom": 6.0, "centre_eV": -14.42, "lower_mark_eV": -14.9, "upper_mark_eV": -14.0}, "In 5s": {"electrons_per_atom": 1.5, "centre_eV": -5.08, "lower_mark_eV": -6.3, "upper_mark_eV": -2.9}, "In 5p": {"electrons_per_atom": 2.9, "centre_eV": -1.26, "lower_mark_eV": -5.4, "upper_mark_eV": -0.3}}, "states_at_the_fermi_level_per_eV_per_atom": 0.84, "mean_states_per_eV_per_atom_in_ranges_from_the_fermi_level": {"−1.5 to 0 eV": 0.85, "−0.3 to 0 eV": 0.83, "0 to 0.3 eV": 0.71, "0 to 1.5 eV": 0.98}, "shares_at_the_fermi_level_percent": {"Ba 5d": 52, "In 5p": 38, "In 5s": 2, "the rest": 8}, "states_at_the_fermi_level_per_eV_per_atom_of_its_element": {"Ba 5d": 0.77, "In 5s": 0.04, "In 5p": 0.74}}, "structure": {"cell": {"a": 12.069, "b": 7.224, "c": 13.595, "beta": 107.53}, "sites": [["Ba", "8f", 0.0197, 0.2427, 0.0042], ["Ba", "8f", 0.193, 0.421, 0.8069], ["In", "4e", 0, 0.0294, 0.25], ["In", "8f", 0.2273, 0.0702, 0.4278]], "relaxed_in": "r²SCAN", "starting_structure": "a calculated one from the Open Quantum Materials Database"}, "ground_state": {"method": "r²SCAN", "program": "our DFT code", "energy_above_hull_meV_per_atom": 89, "magnetic_order": "none"}, "notes_on_the_results": {"notes": ["Within 1.5 eV of the Fermi level the density of states, per eV and atom and averaged over about 0.1 eV, is highest (1.17) at +1.00 eV. Within 1.5 eV of the Fermi level it is lowest (0.54) at the lower end of that range.", "The remaining notes are on the crystal's structure and ground state.", "Another structure of this formula, one from Alexandria in space group R-3, lies 23 meV per atom below the crystal."]}, "run_times": {"this_property": ["Our DFT code, r²SCAN single point with density of states, 2 runs (14 atoms, 108 k-points, 605-point k-mesh for the density of states): 1.7 to 2.0 min each on 16 vCPUs (Intel Xeon).", "Of these, the runs added for the analysis of the shells (methods run: r²SCAN) used 32 vCPU-minutes.", "Of these, the runs added for the analysis of the Fermi level (methods run: r²SCAN) used 27 vCPU-minutes.", "A calculation may also rest on runs that weren't added for it."]}}